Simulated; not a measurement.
{"formula": "RaYCuSe3", "space_group": "Cmcm", "property": "refractive index and optical absorption", "method": {"name": "r²SCAN+rVV10 by independent particles, moved to HSE06's gap, without excitons, local fields, phonons or spin–orbit coupling", "program": "dft", "known_error": "In our tests on 54 crystals with direct gaps over 1.2 eV, it missed the refractive index measured below the gap by 3% on average, while Abbe numbers were about a quarter too high, and absorption near the edge was often only half the measured."}, "notes": ["The onsets share the error of HSE06's gap. In our tests on 80 compounds of Cu or Ag, HSE06 missed the measured gap by 0.35 eV on average, and was usually too narrow.", "Coordinates of k are in the reciprocal axes of the conventional cell.", "The remaining notes are on the crystal's structure and ground state.", "Nearly all the compounds of Ra from which the hull is built are copies of like elements' compounds, so a missing competing phase is likelier than usual.", "r²SCAN+rVV10 puts Cu's and Ag's filled d levels too high, so such a compound's gap is typically 0.6 to 1.1 eV too narrow, and can close."], "caution": "Some of these results are doubtful; see the notes after them.", "structure": {"cell": {"a": 4.181, "b": 14.224, "c": 10.633}, "sites": [["Ra", "4c", 0, 0.2555, 0.25], ["Y", "4a", 0, 0, 0], ["Cu", "4c", 0, 0.5346, 0.25], ["Se", "4c", 0, 0.9369, 0.25], ["Se", "8f", 0, 0.3679, 0.5594]], "relaxed_in": "r²SCAN+rVV10", "starting_structure": "a guess, made by putting other elements into another crystal's structure, with its cell estimated from like compounds, by learned potentials and a fit to DFT's volumes"}, "values": {"refractive_index_at_long_wavelengths": 2.52, "electronic_permittivity": 6.37, "refractive_index_at_589_nm": 2.71, "refractive_index_at_589_nm_by_polarisation": {"along a": 2.74, "along b": 2.64, "along c": 2.74}, "birefringence_at_long_wavelengths": 0.085, "birefringence_at_589_nm": 0.1, "abbe_number": null, "onset_of_direct_absorption_at_1_per_μm_eV": 2.58, "onset_above_band_gap_eV": 0.74, "onset_of_direct_absorption_at_10_per_μm_eV": 3.58, "direct_absorption_at_589_nm_per_μm": 0, "efficiency_of_an_ideal_solar_cell_0.5_μm_thick_by_direct_absorption_percent": 7.8}, "ground_state": {"method": "r²SCAN+rVV10", "program": "dft", "energy_above_hull_meV_per_atom": 0, "magnetic_order": "none"}, "notes_on_the_results": {"notes": ["Every transition is moved up by 0.68 eV, which makes the least direct gap 2.14 eV, as in HSE06. The band gap in HSE06 is 1.84 eV, and without phonons nothing is absorbed between the two.", "The transition across r²SCAN+rVV10's least direct gap, at the zone-boundary point k = (0, 1, 0), is forbidden or nearly so: its Kane energy 2|p|²/m is under 0.01 eV. The first transition at that point whose mean Kane energy is 1 eV or more lies 1.63 eV higher.", "Direct absorption that is under 1 per μm, but can still matter in a thick piece, begins at the least direct gap of 2.14 eV.", "Some polarisation reaches 1 per μm at 2.53 eV, and at 3.03 eV all of them do, a spread of 0.50 eV. By axis, it is first reached at 2.66 eV along a, 2.53 eV along b and 3.03 eV along c.", "Up to 9 eV, the mean ε₂, smoothed by 0.1 eV, has peaks of 11 at 4.2 eV and 8.8 at 7.5 eV.", "The mean index rises by 0.1942 from 656 to 486 nm, for an Abbe number of 8.8, which doesn't count, since the crystal absorbs at or near those wavelengths.", "Sunlight (AM1.5G) offers 18.4 mA/cm² above the band gap of 1.84 eV, of which a film 500 nm thick on a mirror, with no reflection at its front, absorbs 5.6 by direct transitions. With only the radiative loss of a perfect absorber with that gap, a film's efficiency would be 7.8%. With so indirect a gap a real film also absorbs with a phonon's help, as silicon does, and could be far more efficient.", "Spin–orbit coupling, which is left out, narrows the least direct gap by 0.08 eV, and may move the onsets by as much. The absorption at 589 nm could then be much stronger."]}, "run_times": {"this_property": ["HSE06 single point (12 atoms, 48 k-points): 42 s on 16 vCPUs (Intel Xeon).", "r²SCAN+rVV10 single point with independent-particle optics, 2 runs (12 atoms, 81 k-points): 78 s (1 k-point for the optics, 39 empty bands) and 20 min (78 empty bands, k·p interpolation between the k-points) on 4 vCPUs (Intel Xeon).", "Together these used 97 vCPU-minutes."]}}